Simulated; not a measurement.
{"formula": "Ca2Ir5B4", "space_group": "Fmmm", "property": "Mössbauer parameters", "of": {"nucleus": "193Ir"}, "method": {"name": "r²SCAN", "program": "dft", "known_error": "These runs use's own PAW data, which differ from the ground state's."}, "notes": ["Spin–orbit coupling is left out, which can move the gradients at and beside Ir. In our tests it moved some heavy elements' by next to nothing, and Bi's in Bi₂Se₃ by over half.", "Where the asymmetry is near 1, the signs and Vzz's axis say little."], "structure": {"cell": {"a": 5.499, "b": 9.816, "c": 11.273}, "sites": [["Ca", "8i", 0, 0, 0.3597], ["Ir", "4a", 0, 0, 0], ["Ir", "8e", 0.25, 0.25, 0], ["Ir", "8f", 0.25, 0.25, 0.25], ["B", "16m", 0, 0.1586, 0.1319]], "relaxed_in": "r²SCAN", "starting_structure": "a calculated one, made by putting other elements into a structure from the Materials Project or the Crystallography Open Database and relaxing it with the learned potential PET-OMat"}, "values": {"sites": {"Ir1": {"isomer_shift_mm_per_s": 0.39, "quadrupole_splitting_mm_per_s": 4.32, "Vzz_1e21_V_per_m2": 25.2, "asymmetry": 0.84, "Vzz_axis": "along a"}, "Ir2": {"isomer_shift_mm_per_s": -0.41, "quadrupole_splitting_mm_per_s": 2.39, "Vzz_1e21_V_per_m2": 15.3, "asymmetry": 0.28, "Vzz_axis": "at 85° to its shortest bond (to B)"}, "Ir3": {"isomer_shift_mm_per_s": 0.94, "quadrupole_splitting_mm_per_s": 4.52, "Vzz_1e21_V_per_m2": 29.0, "asymmetry": 0.22, "Vzz_axis": "along b"}}, "mean_isomer_shift_mm_per_s": 0.29}, "ground_state": {"method": "r²SCAN", "program": "dft", "energy_above_hull_meV_per_atom": 10, "magnetic_order": "none"}, "notes_on_the_results": {"notes": ["The parameters are for atoms at rest. Velocities are for the γ ray of 73 keV. The splitting has the sign of eQVzz, for the ground level's tabulated quadrupole moment Q of +751 mb (Stone, IAEA, INDC(NDS)-0833, 2021). A site's number counts its element's sites in the structure's order.", "By Löwdin's projections in the DFT code, Ir1's d orbitals hold 7.88 electrons, and dxy + dx²−y² − (dxz + dyz)/2 − dz² is −0.35, with z along the axis of Vzz; Ir2's d orbitals hold 7.92 electrons, and dxy + dx²−y² − (dxz + dyz)/2 − dz² is −0.39, with z along the axis of Vzz; Ir3's d orbitals hold 7.85 electrons, and dxy + dx²−y² − (dxz + dyz)/2 − dz² is −0.37, with z along the axis of Vzz. These counts move charge from anions to cations, so they compare only between sites with like neighbours, and to about 0.03 electron. A positive imbalance makes Vzz more positive, but uneven p orbitals, which aren't counted, often outweigh it.", "The isomer shift is against Ir metal, from the density at the nucleus by a straight line that is fitted to the measured shifts of 7 sites. So few sites make the known error itself unsure, and five of them are complex ions, which we calculated in salts of our own choice."]}, "run_times": {"this_property": ["r²SCAN single point with electric field gradients (11 atoms, 1,372 k-points): 45 s on 4 vCPUs (Intel Xeon).", "r²SCAN single point with electric field gradients on a coarser k-mesh as a check (11 atoms, 9×9×9 k-mesh): 34 s on 4 vCPUs (Intel Xeon).", "r²SCAN single point (11 atoms, 9×9×9 k-mesh): 12 s on 16 vCPUs (AMD EPYC).", "Together these used 8.5 vCPU-minutes."]}}